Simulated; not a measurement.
{"formula": "Ba8GaN2", "space_group": "C2/m", "property": "Bader charges", "method": {"name": "r²SCAN+rVV10, with Bader's analysis of the density", "program": "our DFT code", "known_error": "In our tests on over 100 crystals, our DFT code's and VASP's mean charges of an element differed by 0.01 e in the median, and by about 0.3 e at most, in perchlorates, where our DFT code's match a calculation with all the electrons."}, "notes": ["Sites are numbered by element in the order of the structure's list, and are given only where an element's atoms differ by 0.05 e or more.", "A Bader charge is not an oxidation state: in a salt it's usually smaller, and in an alloy it also counts how the atoms share the space.", "Our own script averages the atoms' charges, and gives any maximum of the density on a bond between two like atoms of a non-metal or metalloid to those atoms.", "Electrons between the atoms, as in an electride, count as an atom's unless the density has a maximum there."], "caution": "The crystal's structure or ground state is in some doubt; see the notes after the results.", "values": {"mean_charges_e": {"Ba": 0.7, "Ga": -1.89, "N": -1.86}, "charges_of_unlike_sites_e": {"Ba1": 0.63, "Ba2": 0.66, "Ba3": 0.76}, "mean_basin_volumes_Å3": {"Ba": 56.2, "Ga": 66.7, "N": 25.1}}, "structure": {"cell": {"a": 15.927, "b": 10.151, "c": 7.028, "beta": 94.64}, "sites": [["Ba", "4i", 0.1813, 0, 0.2751], ["Ba", "4i", 0.3386, 0, 0.7608], ["Ba", "8j", 0.1111, 0.1976, 0.7346], ["Ga", "2a", 0, 0, 0], ["N", "4i", 0.192, 0, 0.6329]], "relaxed_in": "r²SCAN+rVV10", "starting_structure": "a calculated one from the Alexandria database"}, "ground_state": {"method": "r²SCAN+rVV10", "program": "our DFT code", "energy_above_hull_meV_per_atom": 86, "magnetic_order": "antiferromagnetic"}, "notes_on_the_results": {"notes": ["The remaining notes are on the crystal's structure and ground state.", "DFT often gives a metal weak moments that the real one lacks, so this one's may not be real."]}, "run_times": {"this_property": ["Our DFT code, r²SCAN+rVV10 single point with Bader charges (22 atoms, 96 k-points, spin-polarised): 3.1 min on 16 vCPUs (AMD EPYC)."]}}